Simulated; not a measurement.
{"formula": "RbIn5S8", "space_group": "C2/m", "property": "point defect", "of": {"defect": "Rb vacancy"}, "method": {"name": "HSE06 supercell at one k-point, with the atoms held where r²SCAN left them after a search in PBEsol, and corrected for its size", "program": "VASP 6.6.1, with our DFT code for the band gap and the permittivities, and pydefect 0.10.1 for the correction", "known_error": "This sort of defect wasn't checked systematically, but donors' levels deeper than 0.1 eV were 0.3 eV from measured ones on average, and anion vacancies' 0.5 eV; it binds localised holes less deeply than our study in r²SCAN, by up to 2 eV in the widest gaps."}, "notes": ["Charges from +1 to −1 were calculated, in a supercell of 56 atoms whose images lie 11.2 Å apart. There, at one mean-value k-point, away from Γ, VASP relaxed five defect structures with PBEsol, and then, with r²SCAN, the best at each charge that the defect held. A relaxation stops, often at its first step in the second functional, once it is predicted to gain under 4 meV more in the first or 8 meV in the second, and that gain is counted. One that runs out of steps may have up to 50 meV left. The size correction (after Kumagai and Oba) uses a static permittivity of 16 to 29 by axis.", "The remaining notes are on the crystal's structure and ground state.", "The gap in r²SCAN is typically 20 to 30% too narrow, by our tests."], "caution": "Some of these results are doubtful; see the notes after them.", "structure": {"cell": {"a": 19.122, "b": 3.883, "c": 9.346, "beta": 103.11}, "sites": [["Rb", "2a", 0, 0, 0], ["In", "2d", 0, 0.5, 0.5], ["In", "4i", 0.1484, 0, 0.4224], ["In", "4i", 0.2111, 0, 0.8389], ["S", "4i", 0.0837, 0, 0.6313], ["S", "4i", 0.2634, 0, 0.3469], ["S", "4i", 0.3345, 0, 0.0209], ["S", "4i", 0.4264, 0, 0.705]], "relaxed_in": "r²SCAN", "starting_structure": "a calculated one from the Materials Project"}, "values": {"host_band_gap_eV": 2.33, "stable_charges": [0, -1], "further_charges_may_be_stable": true, "transition_levels": [{"charges": "0/-1", "above_valence_band_eV": null, "below_conduction_band_eV": null}]}, "ground_state": {"method": "r²SCAN", "program": "our DFT code", "energy_above_hull_meV_per_atom": 0, "magnetic_order": "none"}, "notes_on_the_results": {"notes": ["VASP then ran HSE06 on two of the defect's structures and on the perfect cell, with the atoms held. Those are the states that were stable in r²SCAN or might become so, and the hybrid hasn't tested any other charge. The valence-band top is the perfect cell's highest level, moved by r²SCAN's step from its k-point to the true top, and the gap of 2.3 eV is HSE06's by our DFT code.", "As the Fermi level rises through the gap, the defect's charge goes from 0 to −1. (0/−1) isn't settled: at a charge of 0, the study in r²SCAN, with self-interaction taken out, traps its hole, and the hybrid binds it less than that study does, and by under 0.6 eV if at all, on a structure from that study. It isn't known whether the defect can turn positive.", "Counting from the valence-band top, the study from r²SCAN's energies, in the same gap, has (0/−1) at 0.49 eV. That study's energy at a charge of 0 isn't plain r²SCAN's, whose self-interaction tends to spread a carrier. The trapped hole's energy is taken from its orbital, as calculated in the same structure without that carrier.", "At a charge of −1, its 10 nearest S (at first 3.40 to 4.12 Å away) move by under 0.05 Å on average, and its 2 nearest Rb (at first 3.88 Å away) move about 0.3 Å inwards.", "With self-interaction taken out, the study in r²SCAN traps a hole 0.49 eV from the valence-band top, at a charge of 0. Methods can differ by half an eV or more on such a carrier, even on one structure.", "These further numbers aren't settled. A state at a charge of 0 isn't counted, since a carrier is bound less than in r²SCAN with its self-interaction taken out. If it is counted, then by HSE06's own states, at 0 and −1, (0/−1) lies 0.29 eV above the valence-band top.", "No starting structure put a second hole into the first one's distortion, so a state with two may lie lower than any here, which would deepen its level or add one.", "The study in r²SCAN has these doubts, which the hybrid hasn't tested. With the Fermi level at the valence-band top, In on Rb's site and a distant vacancy of In together cost 3.8 eV less, so there this vacancy may turn into such a pair."]}, "run_times": {"this_property": ["Our DFT code, r²SCAN single point (14 atoms, 24 k-points): 11 s on 4 vCPUs (Intel Xeon).", "Our DFT code, HSE06 single point with band energies (14 atoms, 36 k-points, bands at 3 k-points): 2.3 min on 16 vCPUs (Intel Xeon).", "Our DFT code, r²SCAN single point with band energies (14 atoms, 60 k-points, bands at 4 k-points): 16 s on 4 vCPUs (Intel Xeon).", "Our DFT code, r²SCAN DFPT Γ-point phonons, permittivity and Born charges with their ground state (14 atoms, 60 k-points, further k-points of its own for the field's response): 54 s on 16 vCPUs (AMD EPYC).", "Our DFT code, r²SCAN DFPT Γ-point phonons with their ground state (14 atoms, 192 k-points): 65 s on 16 vCPUs (AMD EPYC).", "pydefect, finite-size charge corrections, 14 runs: 2 to 3 s each on 4 vCPUs, summing to 29 s.", "Its runs, timed or not, include those on the perfect crystal, and the semilocal search for the defect's structures."]}}